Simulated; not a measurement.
{"formula": "PbTiO3", "space_group": "P4mm", "property": "shifts of the vibrations at Γ with pressure", "method": {"name": "harmonic modes at Γ, from force constants by perturbation theory in r²SCAN, in cells with 2% less and more volume, with the shape and atoms relaxed", "program": "The DFT code, with our own scripts for the modes and their slopes", "known_error": "In our tests on 14 insulators without moments, half of 62 measured slopes, all under 10 cm⁻¹ per GPa, were met within 0.4, and nine in ten within 1.1."}, "notes": ["A Grüneisen parameter is −d ln ν/d ln V, and a slope is that times the frequency over the bulk modulus, both at zero pressure and 0 K.", "In our tests, two codes' Grüneisen parameters differed by up to 0.15 for lines above 170 cm⁻¹, and mostly by up to 0.4 for those from 90 to 150, and none under 90 was compared. For a line near 90 cm⁻¹ that pressure softens fast, they were −5.9 and −4.4.", "Polar modes are taken at their transverse frequencies.", "The vibrations are calculated without spin–orbit coupling, which can shift them with such heavy atoms.", "The remaining notes are on the crystal's structure and ground state.", "The gap in r²SCAN is typically 20 to 30% too narrow, by our tests."], "caution": "The crystal's structure or ground state is in some doubt; see the notes after the results.", "values": {"highest_mode_slope_cm-1_per_GPa": -21.9, "highest_mode_gruneisen_parameter": -1.22, "least_gruneisen_parameter_of_modes_from_50_cm-1": -1.7, "modes": [{"frequency_cm-1": 99, "symmetry": "E", "allowed_in": "Raman and infrared", "gruneisen_parameter": 0.0, "slope_cm-1_per_GPa": 0.1, "kinetic_energy_and_motion": "O 42%, Pb 31%, Ti 27%"}, {"frequency_cm-1": 171, "symmetry": "A1", "allowed_in": "Raman and infrared", "gruneisen_parameter": -0.92, "slope_cm-1_per_GPa": -3.8, "kinetic_energy_and_motion": "O 39%, Pb 31%, Ti 29%"}, {"frequency_cm-1": 249, "symmetry": "E", "allowed_in": "Raman and infrared", "gruneisen_parameter": -1.7, "slope_cm-1_per_GPa": -10.2, "kinetic_energy_and_motion": "O 55%, Ti 45%; stretches Ti–O"}, {"frequency_cm-1": 277, "symmetry": "E", "allowed_in": "Raman and infrared", "gruneisen_parameter": 1.12, "slope_cm-1_per_GPa": 7.5, "kinetic_energy_and_motion": "O 89%"}, {"frequency_cm-1": 285, "symmetry": "B1", "allowed_in": "Raman", "gruneisen_parameter": 0.41, "slope_cm-1_per_GPa": 2.9, "kinetic_energy_and_motion": "O 100%"}, {"frequency_cm-1": 401, "symmetry": "A1", "allowed_in": "Raman and infrared", "gruneisen_parameter": -1.08, "slope_cm-1_per_GPa": -10.5, "kinetic_energy_and_motion": "O 67%, Ti 33%"}, {"frequency_cm-1": 513, "symmetry": "E", "allowed_in": "Raman and infrared", "gruneisen_parameter": -0.1, "slope_cm-1_per_GPa": -1.2, "kinetic_energy_and_motion": "O 98%; stretches Ti–O"}, {"frequency_cm-1": 741, "symmetry": "A1", "allowed_in": "Raman and infrared", "gruneisen_parameter": -1.22, "slope_cm-1_per_GPa": -21.9, "kinetic_energy_and_motion": "O 78%, Ti 22%; stretches Ti–O"}], "bulk_modulus_GPa": 41, "percent_change_of_axes_for_1_percent_of_volume": {"a": -0.12, "c": 1.23}}, "measured": ["Measured: bulk modulus 88 GPa (tetragonal perovskite, single crystal, Brillouin light scattering).", "Measured: bulk modulus 81.56 GPa."], "structure": {"cell": {"a": 3.842, "c": 4.486}, "sites": [["Pb", "1a", 0, 0, 0], ["Ti", "1b", 0.5, 0.5, 0.4515], ["O", "1b", 0.5, 0.5, 0.8396], ["O", "2c", 0.5, 0, 0.3486]], "relaxed_in": "r²SCAN", "starting_structure": "a measured one from the Crystallography Open Database"}, "ground_state": {"method": "r²SCAN", "program": "dft", "energy_above_hull_meV_per_atom": 0, "magnetic_order": "none"}, "notes_on_the_results": {"notes": ["A separate calculation of its harmonic spectrum, by frozen waves, found no imaginary mode at its own wavevectors.", "The remaining notes are on the crystal's structure and ground state.", "Its cell's c ends 8% longer than in the measured structure from which it began, which is beyond the usual error."]}, "run_times": {"this_property": ["r²SCAN relaxation in a fixed cell, 5 runs (5 atoms, 588 k-points): from 14 s (1 step) to 57 s (6 steps) on 4 vCPUs (AMD EPYC), summing to 3.2 min.", "r²SCAN DFPT Γ-point phonons with their ground state, 3 runs (5 atoms, 150 k-points): 33 to 90 s each on 4 vCPUs (AMD EPYC), summing to 3.4 min.", "Together these used 27 vCPU-minutes."]}}